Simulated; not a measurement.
{"formula": "La2SiO4Se", "space_group": "Pbcm", "property": "point defect", "of": {"defect": "N on O's site", "site": ["O", "8e", 0.4529, 0.2313, 0.6154]}, "method": {"name": "r²SCAN supercell at one k-point, searched from several starting structures in PBEsol, relaxed in VASP, given its energies by single points in our DFT code, corrected for its size, and set against HSE06's band edges", "program": "VASP 6.6.1 for the supercells' structures, with our DFT code for their energies, our DFT code for the band edges and the permittivity, and pydefect 0.10.1 for the correction", "known_error": "Twenty-four acceptors' levels were 0.26 eV from measured ones on average, and mostly too deep, and localised holes were up to 0.8 eV too deep; formation energies were 0.5 eV off for Schottky and Frenkel pairs, nearly all in halides, and a like calculation of neutral oxygen vacancies was 0.8 eV off. All those tests but the oxygen vacancies' had VASP's energies for the supercells, and not our DFT code's. The cells weren't relaxed again in our DFT code, which would usually change the energies only slightly. A capture's relaxation and emission peak are more sensitive to that."}, "notes": ["The remaining notes are on the crystal's structure and ground state.", "The gap in r²SCAN is typically 20 to 30% too narrow, by our tests."], "caution": "Some of these results are doubtful; see the notes after them.", "values": {"host_band_gap_eV": 3.75, "stable_charges": [1, 0, -1], "transition_levels": [{"charges": "+1/0", "above_valence_band_eV": null, "below_conduction_band_eV": null}, {"charges": "0/-1", "above_valence_band_eV": null, "below_conduction_band_eV": null}], "formation_energy_with_fermi_level_at_valence_band_top_eV": {"+1": null, "0": 1.25, "-1": 1.87}, "formation_energy_with_fermi_level_in_mid_gap_eV": 0.0, "growth_for_these_energies": {"favours_the_defect": "most", "chemical_potentials_from_elements_at_0_K_eV": {"N": -1.03, "O": -4.05}, "in_equilibrium_with": ["N₂ gas at 1000 K and 1 bar", "solid La₂O₂Se from the Materials Project", "solid Si₃N₄ from the Materials Project"]}, "unpaired_electrons": {"+1": null, "0": 1, "-1": 0}, "capture_of_a_carrier": {"charge_before": 0, "captures": "electron", "zero_phonon_line_eV": 3.13, "relaxation_energy_eV": 0.98, "mean_phonon_energy_meV": 25, "huang_rhys_factor": 38.6, "classical_barrier_to_nonradiative_capture_eV": 1.19, "emission_peak_if_radiative_eV": 2.16, "emission_width_at_300_K_eV": 0.55}}, "structure": {"cell": {"a": 6.303, "b": 7.346, "c": 11.221}, "sites": [["La", "4c", 0.1067, 0.25, 0], ["La", "4d", 0.3754, 0.5381, 0.25], ["Si", "4c", 0.6114, 0.25, 0], ["O", "8e", 0.2341, 0.5789, 0.0325], ["O", "8e", 0.4529, 0.2313, 0.6154], ["Se", "4d", 0.0803, 0.8989, 0.25]], "relaxed_in": "r²SCAN", "starting_structure": "a calculated one from the Materials Project"}, "ground_state": {"method": "r²SCAN", "program": "our DFT code", "energy_above_hull_meV_per_atom": 0, "magnetic_order": "none"}, "notes_on_the_results": {"notes": ["Charges from +1 to −1 were calculated, in a supercell of 64 atoms whose images lie 9.7 Å apart. There, at one mean-value k-point, away from Γ, VASP relaxed ten defect structures with PBEsol, and then, with r²SCAN, the best at each charge that the defect held. A relaxation stops, often at its first step in the second functional, once it is predicted to gain under 4 meV more in the first or 8 meV in the second, and that gain is counted. One that runs out of steps may have up to 50 meV left. The size correction (after Kumagai and Oba) uses a static permittivity of 16 to 32 by axis. Of two sites it is on the one that is lowest at a charge of −1, by 0.08 eV in PBEsol. Its other charges were started only there, and on another site its levels may differ.", "Aligned by the mean electrostatic potential, HSE06's valence-band top lies 0.29 eV below r²SCAN's, and its conduction-band bottom 0.53 eV above r²SCAN's, whose gap is 2.93 eV with the supercell's settings. Unless it is said below, a deep level stays put while those edges move, so its depth changes by that edge's shift.", "The formation energies and levels are from single points in our DFT code with r²SCAN, at the same k-point, on the structures that VASP relaxed: the perfect cell's and the defect's at charges of +1, 0 and −1, and also as the trapped hole distorts it. The elements' energies are our DFT code's too, as the chemical potentials are. The structures, the spins, the orbitals that decide which states count and the relaxation that follows a capture are VASP's. So are r²SCAN's own gap and band edges above, and the energy by which the perfect crystal traps a carrier, which therefore compares only roughly with the energies here.", "The level (+1/0) isn't settled, since if the localised hole comes out too deep, it comes out too near the valence band. At the level (0/−1) the hole is localised on a pair of Se that were 3.78 Å apart. Its energy is taken from the orbital that it empties, in the distorted cell with that orbital filled, since r²SCAN would spread it out, and moves with the valence-band top from r²SCAN to HSE06.", "At a charge of −1, it has 1 Si at 1.68 Å and 3 La at 2.42 Å, where O had 1 Si at 1.64 Å and 3 La at 2.51 to 2.54 Å. At a charge of +1, it has 1 Si at 1.69 Å and 3 La at 2.38 to 2.50 Å, where O had 1 Si at 1.64 Å and 3 La at 2.51 to 2.54 Å, and one Se atom has moved 0.9 Å off its site, and two Se have formed a bond of 2.39 Å. At a charge of 0 the defect has the localised hole. It is shared by two Se, which close from 3.78 to 3.16 Å and hold 40% and 37% of its orbital.", "At a charge of 0 the defect can capture an electron from the conduction-band bottom, which frees 3.13 eV. The atoms then move, by 7.4 amu^½ Å in mass-weighted distance, and give 0.98 eV to phonons, so the emission peaks at 2.16 eV. Of that relaxation, 0.29 eV is the correction for the cell's size, mostly for the ions' polarisation beyond it. The motion and its forces are only those within the cell. By the forces that set off that motion, the phonons' mean energy is 25 meV, and so the Huang–Rhys factor is 39. That makes the band 0.37 eV wide at half its height in the cold, and 0.55 eV at 300 K. The two states' parabolas cross 1.2 eV up, which is the classical barrier to capture without light. Any error in HSE06's gap passes into these energies. Stiff modes rule the phonons' mean energy, so the Huang–Rhys factor is a lower bound. In our tests in GaN, this method's emission peaks were 0.15 to 0.9 eV too low.", "Much of the conduction-band bottom lies on La, whose 4f levels r²SCAN misplaces, so the defect's levels are less sure than usual.", "By this method a hole also traps itself in the perfect crystal, by 0.40 eV, so no more than the rest of its depth binds it to the defect.", "N₂ and O₂ are taken as no richer than at 1000 K and 1 bar, and all else is at 0 K. With the Fermi level less than 1.88 eV below the conduction-band bottom its energy is below zero, so it would form until it had pushed the Fermi level back.", "The charge 0 came out stable by no more than this method's error, so it may not be stable at all. Only the nearest neighbours are listed, so longer bonds may be left out. HSE06 often makes so wide a gap too narrow, by a few tenths of an eV or, in the widest, by over 2 eV, so levels may lie further from one edge or both than is given, and one just inside the true gap may be missed. The edges' error also passes into the formation energies of charged states, and of those with a shallow or localised carrier.", "With two or more holes, this defect may have a lower structure than the search found, since the atoms around it can then bond or move in more ways than were tried. So the values that this is likeliest to change aren't given, and the others are for the structures that were found."]}, "run_times": {"this_property": ["Our DFT code, r²SCAN single point (32 atoms, 16 k-points): 63 s on 4 vCPUs (AMD EPYC 7R43).", "Our DFT code, HSE06 single point (32 atoms, 16 k-points): 3.7 min on 16 vCPUs (Intel Xeon).", "Our DFT code, r²SCAN single point with band energies (32 atoms, 54 k-points, bands at 4 k-points): 17 s on 16 vCPUs (Intel Xeon).", "Our DFT code, r²SCAN DFPT Γ-point phonons, permittivity and Born charges with their ground state (32 atoms, 36 k-points, further k-points of its own for the field's response): 3.6 min on 16 vCPUs (AMD EPYC).", "pydefect, finite-size charge corrections, 19 runs: 2 to 4 s each on 4 vCPUs, summing to 58 s.", "Our DFT code, r²SCAN single point, 5 runs (64 atoms, 1 k-point): from 31 s (charged cell) to 1.8 min (spin-polarised) on 4 vCPUs (Intel Xeon), summing to 4.2 min.", "Our DFT code, r²SCAN single point with band energies (32 atoms, 54 k-points, bands at 12 k-points): 84 s on 4 vCPUs (Intel Xeon).", "Its runs, timed or not, include those on the perfect crystal, and any on an element, but not those behind its hull of competing phases."]}}